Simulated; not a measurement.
{"formula": "Co2WGa", "space_group": "P4/mmm", "property": "relaxed structure and formation energy", "method": {"name": "r²SCAN", "program": "dft", "known_error": "On magnetic metals in our tests, it missed measured formation enthalpies by 0.08 eV per atom and volumes by 2% on average. Its competing phases and elements may have used any of our builds. Put on one zero, their energies agreed within 0.13 meV per atom in nine of ten, but about one magnetic run in fifty ended in another state."}, "notes": ["A learned potential took the relaxation's first steps, and DFT finished it. No distortion of lower symmetry was looked for, except any that an order of spins or orbitals brings, so the crystal may be unstable against one.", "The values with spin–orbit coupling rest on a further run, with no atom moved and the spins started along c. All the others leave it out.", "The hull is built from a list of measured and predicted phases of these elements, in the same method. Most of those were relaxed by a learned potential and then loosely by DFT, which in a few left the potential's cell as it was.", "In our tests the cohesive energies of 22 transition metals missed by 0.4 eV per atom on average, and a compound carries its elements' errors in proportion.", "The states at the Fermi level are averaged over about 0.1 eV.", "r²SCAN puts the magnetic metals Cr, Fe and Co too low in energy beside many of their compounds, so one that has been made can seem unstable, most of all where that element is among its competing phases. In our tests, the formation energies of CoSb, Co₂P, Zr₂Co, HfCo₂, FeGe, FeSi and Cr₃Si lay about 0.1 to 0.2 eV per atom above measured ones, but those of Pt's alloys with Cr or Fe (CrPt₃, FePt, FePt₃ and Fe₃Pt) lay about as far below.", "r²SCAN can give a metal moments that are too large, or that the real one lacks, and can choose the wrong order."], "values": {"formation_energy_eV_per_atom": -0.048, "energy_above_hull_meV_per_atom": 47, "cohesive_energy_eV_per_atom": 5.11, "band_gap_eV": 0.0, "states_at_fermi_level_per_eV_per_atom": 0.32, "unenhanced_sommerfeld_coefficient_mJ_per_K2_per_mol_of_atoms": 0.74, "density_g_per_cm3": 12.31, "volume_Å3_per_atom": 12.53, "magnetic_order": "antiferromagnetic", "kind_of_order_is_decided_in_this_method": true, "net_moment_μB_per_formula_unit": 0.0, "formation_energy_with_spin_orbit_eV_per_atom": -0.041, "band_gap_with_spin_orbit_eV": 0.0, "states_at_fermi_level_with_spin_orbit_per_eV_per_atom": 0.32, "dimensions_of_bonding": 3, "is_polar": false, "nearest_neighbours_Å": {"Co–Ga": 2.49, "Co–W": 2.62}, "neighbours": {"Co": "4 Ga at 2.49 Å, 4 W at 2.62 Å and 4 Co at 2.76 Å", "W": "8 Co at 2.62 Å and 4 W at 2.76 Å [cuboctahedron]", "Ga": "8 Co at 2.49 Å and 4 Ga at 2.76 Å [distorted cuboctahedron]"}, "shortest_distances_of_other_pairs_Å": {"W–Ga": 3.3}, "lowest_mixture_of_other_formulas": [{"formula": "CoGa", "space_group": "Pm-3m", "share_of_atoms": 0.5, "formation_energy_eV_per_atom": -0.189, "structure_is_from": "the Materials Project"}, {"formula": "Co", "share_of_atoms": 0.25}, {"formula": "W", "share_of_atoms": 0.25}], "energy_above_that_mixture_meV_per_atom": 47}, "structure": {"cell": {"a": 2.757, "c": 6.59}, "sites": [["Co", "2g", 0, 0, 0.2646], ["W", "1c", 0.5, 0.5, 0], ["Ga", "1d", 0.5, 0.5, 0.5]], "relaxed_in": "r²SCAN", "before_relaxation": {"source": "a calculated one from the Alexandria database", "space_group": "P4/mmm", "cell": {"a": 2.734, "c": 6.698}, "sites": [["Co", "2g", 0, 0, 0.2651], ["W", "1c", 0.5, 0.5, 0], ["Ga", "1d", 0.5, 0.5, 0.5]]}}, "notes_on_the_results": {"notes": ["The formation energy is relative to ferromagnetic fcc Co (lower in r²SCAN than its usual form), bcc W and α-Ga.", "Another structure of this formula, one built by analogy in space group Fm-3m, lies 27 meV per atom above the crystal."]}, "run_times": {"relaxation_and_ground_state": ["The learned potential PET-OMat, first guess at the structure, which DFT may not use (4 atoms): 6 s on 4 vCPUs (AMD EPYC).", "r²SCAN single point, 27 runs: from 6 s (4 atoms, 864 k-points, light settings) to 25 s (8 atoms, 484 k-points, spin-polarised, light settings) on 4 vCPUs (AMD EPYC), summing to 6.4 min.", "r²SCAN single point (8 atoms, 936 k-points, spin-polarised): 16 s on 16 vCPUs (AMD EPYC).", "r²SCAN relaxation, 3 runs (4 atoms): from 10 s (768 k-points, 6 steps) to 24 s (726 k-points, spin-polarised, 8 steps) on 4 vCPUs (AMD EPYC), summing to 57 s.", "r²SCAN relaxation, 7 runs: from 7 s (8 atoms, 400 k-points, spin-polarised, 6 steps) to 22 s (8 atoms, 936 k-points, spin-polarised, 5 steps) on 16 vCPUs (AMD EPYC), summing to 1.7 min.", "r²SCAN single point with band energies (8 atoms, 972 k-points, bands at 210 k-points, spin-polarised): 10 s on 16 vCPUs (AMD EPYC).", "r²SCAN single point with density of states (8 atoms, 243 k-points, 1,944-point k-mesh for the density of states, spin-polarised): 7 s on 16 vCPUs (AMD EPYC).", "r²SCAN+SOC single point with density of states (8 atoms, 243 k-points, 1,944-point k-mesh for the density of states): 26 s on 16 vCPUs (AMD EPYC).", "Together these used 73 vCPU-minutes."]}}